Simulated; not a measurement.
{"formula": "C3H8ClNO2", "space_group": "P2_1/c", "property": "band gap", "method": {"name": "HSE06, without phonons or spin–orbit coupling, but for the values that name the coupling", "program": "dft", "known_error": "In our tests on crystals of molecules or rare-gas atoms, HSE06's gap was 2 to 4.6 eV narrower than our G₀W₀'s and 3.8 narrower than one measured band gap, though 0.3 above one edge of absorption."}, "notes": ["HSE06's band edges were sought on its k-mesh, at points where the ground state's bands lie at or near their edges, and where its own levels pointed to a narrower gap. So a place that symmetry doesn't fix is usually taken from those bands, and is only rough.", "Coordinates of k are in the reciprocal axes of the conventional cell."], "values": {"band_gap_eV": 5.95, "gap_type": "indirect", "valence_top_at": "Γ", "conduction_bottom_at": "near k = (0.07, 0.02, 0.38)", "least_direct_gap_eV": 6.08, "least_direct_gap_at": "near k = (0.19, 0, 0.19)", "band_gap_with_spin_orbit_eV": 5.94}, "structure": {"cell": {"a": 8.263, "b": 12.43, "c": 5.464, "beta": 100.91}, "sites": [["C", "4e", 0.0888, 0.1297, 0.3101], ["C", "4e", 0.1832, 0.6151, 0.1166], ["C", "4e", 0.2011, 0.0971, 0.1368], ["H", "4e", 0.1272, 0.6096, 0.9201], ["H", "4e", 0.1481, 0.1197, 0.9458], ["H", "4e", 0.2327, 0.6957, 0.159], ["H", "4e", 0.219, 0.0101, 0.1431], ["H", "4e", 0.2792, 0.5548, 0.1675], ["H", "4e", 0.3565, 0.2307, 0.2051], ["H", "4e", 0.4207, 0.1265, 0.3913], ["H", "4e", 0.438, 0.126, 0.0851], ["O", "4e", 0.0617, 0.5917, 0.2691], ["O", "4e", 0.1319, 0.1812, 0.5], ["N", "4e", 0.3635, 0.148, 0.2111], ["Cl", "4e", 0.4614, 0.6164, 0.7353]], "relaxed_in": "r²SCAN+rVV10", "starting_structure": "a measured one from the Crystallography Open Database"}, "ground_state": {"method": "r²SCAN+rVV10", "program": "dft", "energy_above_hull_meV_per_atom": 162, "band_gap_eV": 4.89, "magnetic_order": "none"}, "notes_on_the_results": {"notes": ["The gap with spin–orbit coupling is HSE06's, less the 0.01 eV that the coupling takes from the gap in r²SCAN on this structure.", "The remaining notes are on the crystal's structure and ground state.", "Its volume ends 5% smaller than in the measured structure from which it began. The calculation leaves out thermal and zero-point expansion.", "Another structure of this formula, a measured one (COD 5000112) in space group P2_12_12_1, made of separate Cl and C₃H₈O₂N groups whose atoms are bonded differently, lies 42 meV per atom below the crystal."]}, "run_times": {"this_property": ["HSE06 single point with band energies (60 atoms, 12 k-points, bands at 10 k-points): 37 s on 16 vCPUs (AMD EPYC).", "r²SCAN single point, 2 runs (60 atoms): 7 s (24 k-points) and 9 s (84 k-points) on 16 vCPUs (AMD EPYC).", "r²SCAN single point with band energies, 3 runs (60 atoms, 24 k-points): from 9 s (bands at 17 k-points) to 76 s (bands at 75 k-points) on 16 vCPUs, summing to 1.9 min.", "r²SCAN+SOC single point with band energies (60 atoms, 24 k-points, with a search for the band edges over many further k-points): 29 s on 16 vCPUs (AMD EPYC).", "Together these used 52 vCPU-minutes.", "Of these, the runs added for a study of the band edges with spin–orbit coupling (methods run: r²SCAN, r²SCAN+SOC) used 42 vCPU-minutes.", "A calculation may also rest on runs that weren't added for it."]}}